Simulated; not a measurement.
{"formula": "Cs2KAmCl6", "space_group": "Fm-3m", "property": "band gap", "method": {"name": "HSE06, without phonons or spin–orbit coupling", "program": "our DFT code", "known_error": "We have no test on such magnets, and in our tests on four magnetic dioxides of actinides HSE06 missed the measured gap by 0.3 eV on average."}, "notes": ["The least direct gap is taken within one spin.", "With americium this gap may depend on the code: in our one test, of its diiodide, VASP's was 0.4 eV narrower than our DFT code's.", "Spin–orbit coupling, which is left out, splits a partly filled f shell, and may change this gap markedly.", "The remaining notes are on the crystal's structure and ground state.", "Nearly all the compounds of Am from which the hull is built are copies of like elements' compounds, so a missing competing phase is likelier than usual.", "A partly filled 5f shell has several states in r²SCAN, and a calculation can end in one that is up to 0.1 eV per atom above the lowest, with another gap and another ranking of the magnetic orders. In our tests against measurement, r²SCAN bound trivalent americium too weakly, by about 0.8 eV for each Am atom, and tetravalent by 0.4. So it can make americium divalent where it really isn't.", "The ground state's moments on americium are the spins alone, without the orbital moments that spin–orbit coupling brings. In trivalent americium, the usual kind, the orbital moment cancels the spin, so americium may really have no moment.", "r²SCAN puts the filled 5f levels of americium too high and the empty ones too low, so the real gap may be much wider than r²SCAN's, as it was by 1.5 to 2 eV in our tests of three dioxides.", "r²SCAN+rVV10 can choose the wrong magnetic order, or give one to a crystal that really has none."], "caution": "The crystal's structure or ground state is in some doubt; see the notes after the results.", "structure": {"cell": {"a": 11.209}, "sites": [["Cs", "8c", 0.25, 0.25, 0.25], ["K", "4a", 0, 0, 0], ["Am", "4b", 0.5, 0.5, 0.5], ["Cl", "24e", 0.2605, 0, 0]], "relaxed_in": "r²SCAN+rVV10", "starting_structure": "a guess, made by putting other elements into another crystal's structure, with its cell estimated from like compounds, by learned potentials and a fit to DFT's volumes"}, "values": {"band_gap_eV": 3.1, "gap_type": "indirect", "valence_top_at": "Γ", "conduction_bottom_at": "L", "least_direct_gap_eV": 3.2, "least_direct_gap_at": "Γ", "band_gap_with_spin_orbit_eV": null}, "ground_state": {"method": "r²SCAN+rVV10", "program": "our DFT code", "energy_above_hull_meV_per_atom": 30, "band_gap_eV": 0.66, "band_gap_with_spin_orbit_eV": 0.48, "magnetic_order": "ferromagnetic", "kind_of_order_is_decided_in_this_method": false}, "notes_on_the_results": {"notes": ["Both edges belong to the majority spin.", "HSE06 with spin–orbit coupling isn't set up here for magnets. The change that the coupling makes in r²SCAN+rVV10 would leave a gap of 2.92 eV, but what it does to this partly filled shell there needn't hold in HSE06.", "The remaining notes are on the crystal's structure and ground state.", "The magnetic order is undecided, since the lowest states are too close to rank with confidence.", "A distortion to a lower symmetry strains the crystal by up to 1.5%, which is averaged out in the structure that is given."]}, "run_times": {"this_property": ["Our DFT code, HSE06 single point with band energies, 2 runs (10 atoms, 3×3×3 k-mesh, bands at 3 k-points, spin-polarised): 70 s to 3.0 min each on 16 vCPUs.", "Our DFT code, PBEsol+U single point, 2 runs (10 atoms, 2×2×2 k-mesh, spin-polarised): 14 to 15 s each on 4 vCPUs (Intel Xeon).", "Our DFT code, PBEsol+U search for the lowest filling of the orbitals (10 atoms, 2×2×2 k-mesh, spin-polarised, light settings): 51 s on 4 vCPUs (Intel Xeon).", "Together these used 72 vCPU-minutes."]}}